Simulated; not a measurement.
{"film": "IrSi", "face": "IrSi(011)", "precursor": "Ir(C2H4)2Cp", "co_reactants": ["SiHCl3", "H2"], "abbreviations": {"CpH": "cyclopentadiene, C5H6", "Cp": "cyclopentadienyl, C5H5"}, "about": "A calculated cycle of thermal atomic layer deposition (ALD), in growth on one face of the film itself, so it says nothing of nucleation on another material. Its values are calculated, and use a measurement only where they say so. The precursor and the process may never have been tried, and volatility wasn't calculated. * marks an adsorbed species, (g) a gas and (s) a solid. Formulas show which atoms are joined, and no multiple bonds.", "caveat": "In rev-vdW-DF2's tests of this slab with Cl, CO and an adatom, a finer k-mesh than the energies' moved an energy of adsorption by up to 0.03 eV (1.6%), and more held layers by 0.07 eV (4.1%), where the percentages are of those energies' mean size.", "series": ["Thermal ALD on IrSi(011) with SiHCl3 and then H2, in which the metal's precursor changes", "Thermal ALD on IrSi(011) from Ir(C2H4)2Cp, in which the co-reactant changes", "Thermal ALD from Ir(C2H4)2Cp and SiHCl3 and then H2, in which the film or its face changes"], "conditions": "Ir(C2H4)2Cp at 10 Pa for 2 s, then SiHCl3 at 100 Pa for 10 s, then H2 at 100 Pa for 10 s, each followed by 5 s in vacuum.", "method": {"slab": "The slab was cut from the crystal at rev-vdW-DF2's lattice (a = 5.556, b = 3.295, c = 6.265 Å), and is 7.4 Å thick, with its lowest 50% of atoms held and Si outermost. In rev-vdW-DF2 it had the lowest surface energy, by only 1 to 3%, of 38 endings of 9 low-index faces that aren't polar, each in its smallest cell, at chemical potentials midway between those of the film's equilibria with its two neighbouring solids.", "dft": "Plane-wave PAW DFT in our DFT code. Each adsorbed fragment and each step was calculated alone on a slab about 11 to 14 Å wide. Learned potentials proposed poses and paths, and rev-vdW-DF2 gave the structures and the adsorbates' harmonic vibrations. r²SCAN+rVV10, optB88-vdW and RPBE are single points on those. optB88-vdW is close kin to rev-vdW-DF2, so their agreement shows little. RPBE has no dispersion, and can leave a molecule unbound on those structures, which acts as a false barrier to its landing, so its kinetics means little for bulky precursors.", "network": "The steps were listed by rule: the loss of each ligand, the scissions of small fragments, chosen transfers of H and of ligands, and the ways to volatile products. A step outside that list may be faster. A metal complex or silane that any of our cycles doses is taken only in the pose in which it lands, even where a step makes it on the face. Some have a form that is lower by 0.2 to about 2 eV, so such a step can be far too slow. A larger ligand breaks down only by the one or two routes that a rough search with the learned potential PET-MAD found easiest, and takes H in one order. That choice matters: for one Ru precursor, adding other cycles' carbon fragments cut the growth 7 to 600 times, and the precursor's own deposition thousands of times.", "rates": "Harmonic transition-state theory, on the adsorbates' own modes less a saddle's lowest, with those under 50 cm⁻¹ raised to that, and ideal gases with their full entropy. There's no tunnelling, and equivalent paths count once. Diffusion and a molecule's landing in its adsorbed state are assumed to have no barrier. An atom joins or leaves a solid, with no barrier, as a bare adatom. On a flat face a lone one usually lies well above the solid, so the last ligand may leave more easily at a real step or island. A metal atom can also do so with one of the face's O, as at a kink, and in a further run with one halogen. Either can give etching, which may or may not be real. Where DFT's layers of a compound film's own elements, or of Al or Zn, gather into islands, atoms also pass straight between those and the solids, which can speed etching as well as growth, though a step's values are a lone adatom's. Other atoms first have to leave theirs.", "simulation": "Our own mean-field rate equations, with 15 sites a nm² and nothing fitted to measurements, ran from the clean face for up to 100 cycles. Residues can go on building up for thousands, so even a growth that isn't marked as still changing may later fall, or stop. By-products never return, one with a metal, Si or B but no C or H leaves no faster than its vapour pressure in that functional allows (where it isn't also a reactant, and the calculated solids and 100 Pa of O2 can make it up; RPBE's is often many powers of ten above the others', and can give false etching), and the face keeps its structure. In a cycle, residues stay on top and block the face, and a solid that their chemical potentials favour is only noted. The precursor was also run by itself, on the steps that all its cycles on this face share, and once more with its metal's carbides, nitrides, oxides and phosphides free to grow and one atomic layer of the film within reach. Any carbon of its own can also become graphite, with no barrier, in a third such run, and in no other. In those three its own O, and its N except on a nitride, are crowded as its other fragments are. No other solid has a surface of its own, so the model can miss the growth of an oxide that ends a real window. The cycles ended sooner only where they repeated exactly, or were very slow to integrate. Any others are marked as still changing if their deposit varied by over 5% plus 0.005 atoms a nm² in the last 30, unless they swing. A swing's mean can depend on the time steps. The metal and each calculated compound of the film's two elements can grow, with no barrier to nucleation or to mixing, though a bare metal atom reaches a compound only through its pure solid, and one atomic layer of the earlier film can react in each cycle, or in the whole of a reactant's run by itself. Many windows rest on that depth. Si or B that nothing takes up stays adsorbed, so its dose limits itself by assumption. Bare foreign adatoms that are under 1e-20 a site name no solid, unless the face also holds islands of them, or bare carbon chains. A gas whose solids weren't calculated is assumed to have another halide's vapour pressure: IrCl3 takes IrI3's. In rev-vdW-DF2 at 300 °C, 37 pairs of one metal's like chlorides, bromides and iodides, of which at least one was under 100 Pa, differed by a mean 0.8 powers of ten (6% of the free energy of vaporisation), and Mo's and Rh's fluorides by up to 4.", "crowding": "A fragment's binding weakens as in DFT's layers of it, or of one with the same two or more atoms other than H, and steeply beyond the densest, which a small cell can make too sharp for a large ligand. Any other, and NH3, is raised by the layer's spreading pressure times its van der Waals footprint, and if it's volatile by at most its binding. Any attraction in DFT's layers is left out, unless single atoms gather into islands. A gas with a calculated vapour pressure counts as volatile above 1e-4 Pa, a sharp switch that can itself start or stop the growth. Only this cycle's own layers lend their curves, so another cycle on this face may crowd the same fragment differently. A molecule that may lie on top of the layer takes almost no room, so one that evaporates slowly can pile up past a layer. A metal complex's saddle is raised as its reactants are, and any other by the mean of its two sides. There are no hydrogen bonds between unlike species, so NH3 and H2O are hindered too much. In 5678 of our rev-vdW-DF2 calculations of a fragment or a saddle in a layer of another, made after this rule was chosen, the mean rise was 0.52 eV, and 0.80 eV by this rule, whose mean error was 0.50 eV (77% of the rises' mean size). 40% of those layers were of O, CO, Cl or F, and 75% on pure metals. A full layer can jam, since a step's products need their whole size in it, which can give a false lack of growth. Growth can be very sensitive to those sizes: making one residue 7% smaller cut one cycle's a hundredfold, and giving fragments that differ only in H their own sizes, in place of one, moved some onsets by over 200 K, in several functionals alike. The model also assumes that H crowds only H, that bare metal atoms crowd only each other, that a co-reactant's own O, N, halogen, Si, B, Al or Zn species crowd only each other (but for O beside a halide or oxide precursor), and that all the rest crowd each other. In DFT's layers those groups do crowd each other. The assumption stands in for a real layer's defects and for reactions on top of it, so the groups' amounts can add up to more than a real face holds. One further run has a single group. Where a layer was calculated in two cells, and its lone fragment binds more strongly in the wider one than in the narrower, that gain is left out, as is any smaller repulsion."}, "checks_against_measurements": ["This model missed our pass mark against published processes (70% of each outcome right, and temperatures within 50 K, better than guessing their median and 75% in order). So did an earlier version, whose cases guided its changes. It ran at its own doses, on flat faces, and is fitted to no case, but wasn't built blind to any. Growth counted, self-limited or not, at any temperature that the paper tried, unless one foreign solid stayed favoured. The figures are rev-vdW-DF2's. Its new cases are too few for a pass. Of 6 processes that grew the metal, it grew it in 3, but all of those are just old cases with one more dose. In 6 that grew an oxide or a nitride, it grew no metal, but nothing else either. For 7 precursors, its temperatures of decomposition were a mean 219 K from the published ones (42% of the absolute temperature; +162 K with its sign), or 120 K (23%; +40 K) if their carbon can become graphite, against 85 K for guessing their median. Many of the published ones are only upper bounds, and one is disputed. On the old cases, which are no test of the changes, it grew the metal in 19 of the 24 that did (RPBE in 4, and rev-vdW-DF2 in 2 if every adsorbate crowds every other), and wrongly in 3 of the 11 that didn't. It was off by 78 K (16%; +58 K) in 18 lowest reported temperatures of growth, against 47 K for guessing, and by 267 K (50%; +255 K) in 8 of decomposition, or 126 K (24%; +37 K) with graphite, against 86 K. Temperatures outside 50 to 650 °C count as those ends, and without graphite 9 of the 15 precursors didn't decompose below 650 °C. Most of the processes that grew the metal burn the ligands of Ru, Rh or Ir, and none confirms the model's growth from a chloride, or of a silicide or an aluminide.", "Against the tabulated enthalpies of 26 whole reactions of 12 precursors (halides, carbonyls and RuO₄), for each molecule of precursor, the mean absolute error was 1.57 eV (47% of the mean size) in rev-vdW-DF2, 1.59 (47%) in r²SCAN+rVV10, 1.94 (57%) in optB88-vdW and 1.76 (52%) in RPBE. Every one was too far uphill in every method, so the methods' spread doesn't show this error. VASP repeated three of them in all but RPBE, and was a further 0.05 to 0.36 eV uphill (2% to 13% of the error). In rev-vdW-DF2, 93 differences between them of over 0.3 eV (5.1 on average) were 15% off, and 95% had the right sign. So rev-vdW-DF2 missed our pass mark (0.5 eV and 15%). For 3 that burn two precursors' ligands, the mean absolute error was 5.53 eV (8.9% of the mean size) in rev-vdW-DF2, 4.46 (7.1%) in r²SCAN+rVV10, 5.67 (9.1%) in optB88-vdW and 4.88 (7.8%) in RPBE. So rev-vdW-DF2 missed our pass mark (the same).", "Against 15 barriers of small molecules on Ru, Rh, Ir and NiAl, derived from measurements (three are those of functionals that match molecular beams, one of them RPBE), the mean absolute error was 0.41 eV (46% of the mean size) in rev-vdW-DF2, 0.50 (55%) in r²SCAN+rVV10, 0.35 (39%) in optB88-vdW and 0.16 (18%) in RPBE. On average rev-vdW-DF2 put the 7 from the gas 0.56 eV (77%) too low, the 5 splittings on the surface 0.29 eV (31%) too low and the 3 recombinations 0.28 eV (22%) too high. In rev-vdW-DF2, 29 differences between them of over 0.2 eV (0.87 on average) were 58% off, and 86% had the right sign. So rev-vdW-DF2 missed our pass mark (0.2 eV and 25%, with differences under 50% off and 85% right in sign). RPBE met it. Trends between faces are barely tested. No measured case had a halogen, a precursor or a large ligand, or was on Mo or a silicide.", "Against 9 binding energies of H, O and small molecules on Ru, Rh and Ir, derived from measurements, the mean absolute error was 0.33 eV (29% of the mean size) in rev-vdW-DF2, 0.49 (43%) in r²SCAN+rVV10, 0.33 (29%) in optB88-vdW and 0.29 (25%) in RPBE. In rev-vdW-DF2, all of them were too strong. RPBE's error is mostly that of NH₃ and two alkanes, which it binds too weakly or not at all. In rev-vdW-DF2, 7 differences between them of over 0.2 eV (0.61 on average) were 25% off, and 100% had the right sign. So rev-vdW-DF2 missed our pass mark (0.2 eV and 25%, with differences under 50% off and 85% right in sign). Trends between faces are barely tested. No measured case had a halogen, a precursor or a large ligand, or was on Mo or a compound."], "this_network": {"fragments": 70, "steps": {"with a saddle": 85, "with no saddle on their lowest proposed path": 7, "with an estimated top": 4, "dropped, since a fragment of theirs falls apart by itself": 1}, "layers": 15}, "how_steps_are_given": "Each functional's list is the reaction energy and the barrier (electronic, in eV), and log10 of the rate constant per second at 200, 300 and 400 °C. All are for the bare face, and count from reactants that lie apart, so crowding changes them. A rate is the constant times each reactant's coverage, and a landing's is for one site at its dose's pressure. The bonds and the prefactor are rev-vdW-DF2's, and the prefactor goes with the electronic barrier at 300 °C. The lists of fastest steps rank only scissions, chosen transfers and desorption, and not additions or most other reverse steps, which may be faster.", "cycle": {"simulation": "rev-vdW-DF2's at 350 °C", "outcome": "self-limited growth, off the film's composition, with solid C favoured", "its last cycle's balance for each Ir atom, to two figures, without traces but with side reactions, which an endless supply of gas can make huge": "Ir(C2H4)2Cp(g) + 0.43 SiHCl3(g) + H2(g) → 0.29 Ir3Si(s) + 0.094 IrSi(s) + 0.91 CpH(g) + 0.076 CH3CHCH2(g) + 2.1 C2H4(g) + 1.2 HCl(g)", "route": "One closed route along that cycle's net flows, for one unit of Ir3Si. Others run beside it, so its net reaction needn't be the balance.", "net": {"reaction": "3 Ir(C2H4)2Cp(g) + SiHCl3(g) + 5/2 H2(g) → Ir3Si(s) + 3 CpH(g) + 6 C2H4(g) + 3 HCl(g)", "electronic energy, and free energy at 200, 300 and 400 °C with each gas at 1 bar, in eV": {"rev-vdW-DF2": [0.54, -3.91, -4.81, -5.68], "r²SCAN+rVV10": [0.95, -3.5, -4.4, -5.27], "optB88-vdW": [0.6, -3.84, -4.74, -5.61], "RPBE": [-0.33, -4.78, -5.68, -6.55]}, "agreement": "The functionals agree on the sign at 300 °C, where they differ by up to 1.28 eV, or 26% of its mean size.", "by_other_methods": {"about": "Enthalpy at 298 K, partly from measurement. The gases and the solid's free atoms are in each method, in Gaussians, with rev-vdW-DF2's vibrations. The atoms condense by their elements' measured enthalpies of sublimation (CRC Handbook, 2000), and a compound forms from its elements in rev-vdW-DF2. It has no spin–orbit coupling, whose lowering of a heavy atom would put deposition further downhill. No rate or simulation uses it. Against the tabulated enthalpies of 12 reductions of gaseous halides and oxides by H₂, the mean absolute error was 0.46 eV (20% of the mean size) in ωB97M-V, 0.55 (23%) in ωB97M(2) and 0.35 (15%) in CCSD(T). So ωB97M-V missed our pass mark (0.5 eV and 15%). On the 26 reactions by which the slabs' methods were checked, the mean absolute error was 0.72 eV (21% of the mean size) in ωB97M-V, 0.85 (25%) in ωB97M(2) and 0.32 (9.4%) in CCSD(T). On the 3 that burn ligands, the mean absolute error was 1.68 eV (2.7% of the mean size) in ωB97M-V, 1.68 (2.7%) in ωB97M(2) and 0.32 (2.1%) in CCSD(T) (on the 1 that gave a value). No scored case had Rh or Ir.", "enthalpy_at_25_°C_eV": {"CCSD(T)": 1.5, "ωB97M-V": 1.03, "ωB97M(2)": 3.44}}}, "doses": [{"dose": "Ir(C2H4)2Cp", "sum": "IrSi(s) + 3 Ir(C2H4)2Cp(g) → Ir3Si(s) + Ir(s) + 3/2 CpH(g) + 3/2 cyclo[CCHCHCHCH]* + 6 C2H4(g)", "steps": [{"step": "Ir(C2H4)2Cp(g) → Ir(C2H4)2(Cp)*", "times": "3", "rev-vdW-DF2": [-1.8, 0.0, 3.7, 3.6, 3.6], "r²SCAN+rVV10": [-2.23, 0.0, 3.7, 3.6, 3.6], "optB88-vdW": [-1.68, 0.0, 3.7, 3.6, 3.6], "RPBE": [0.26, 0.26, -6.5, -5.9, -5.4]}, {"step": "Ir(C2H4)2(Cp)* → Ir(C2H4)(Cp)* + C2H4*", "times": "3", "rev-vdW-DF2": [-0.96, 0.81, 7.4, 8.8, 9.9], "r²SCAN+rVV10": [-1.11, 0.9, 6.4, 8.0, 9.2], "optB88-vdW": [-0.98, 0.68, 8.8, 10.0, 10.9], "RPBE": [-1.2, 0.45, 11.3, 12.1, 12.6], "bonds_at_the_saddle": "Ir–C 3.20 Å", "log10_prefactor": 16.0}, {"step": "Ir(C2H4)(Cp)* → Ir(Cp)* + C2H4*", "times": "3", "rev-vdW-DF2": [-0.88, 0.6, 6.3, 7.4, 8.1], "r²SCAN+rVV10": [-1.15, 0.53, 7.1, 8.0, 8.7], "optB88-vdW": [-0.74, 0.71, 5.1, 6.4, 7.3], "RPBE": [-1.13, 0.67, 5.6, 6.8, 7.6], "bonds_at_the_saddle": "Ir–C 2.65 Å", "log10_prefactor": 12.7}, {"step": "Ir(Cp)* → Ir(cyclo[CCHCHCHCH])* + H*", "times": "3", "rev-vdW-DF2": [0.48, 1.57, -3.1, -0.4, 1.5], "r²SCAN+rVV10": [0.53, 1.74, -5.0, -2.0, 0.1], "optB88-vdW": [0.52, 1.59, -3.3, -0.6, 1.3], "RPBE": [0.98, 1.93, -7.0, -3.6, -1.3], "bonds_at_the_saddle": "C–H 1.49 Å", "log10_prefactor": 13.4}, {"step": "Ir(cyclo[CCHCHCHCH])* → Ir* + cyclo[CCHCHCHCH]*", "times": "3", "rev-vdW-DF2": [1.16, 1.57, -3.7, -0.8, 1.2], "r²SCAN+rVV10": [1.21, 1.79, -6.0, -2.7, -0.4], "optB88-vdW": [1.08, 1.45, -2.4, 0.3, 2.1], "RPBE": [1.18, 1.66, -4.6, -1.5, 0.6], "bonds_at_the_saddle": "Ir–C 2.97 Å", "log10_prefactor": 13.1}, {"step": "cyclo[CCHCHCHCH]* + H* → (Cp)*", "times": "3/2", "rev-vdW-DF2": [-0.3, 0.68, 6.0, 7.2, 8.0], "r²SCAN+rVV10": [-0.12, 1.02, 2.4, 4.3, 5.6], "optB88-vdW": [-0.42, 0.59, 7.0, 8.0, 8.8], "RPBE": [-0.39, 0.72, 5.5, 6.8, 7.8], "bonds_at_the_saddle": "C–H 1.54 Å", "log10_prefactor": 13.2}, {"step": "(Cp)* + H* → CpH*", "times": "3/2", "rev-vdW-DF2": [-0.41, 0.57, 7.0, 8.1, 8.8], "r²SCAN+rVV10": [-0.36, 0.68, 5.9, 7.1, 8.0], "optB88-vdW": [-0.42, 0.64, 6.4, 7.5, 8.3], "RPBE": [-0.34, 0.73, 5.4, 6.7, 7.6], "bonds_at_the_saddle": "C–H 1.60 Å", "log10_prefactor": 13.1}, {"step": "CpH* → CpH(g)", "times": "3/2", "rev-vdW-DF2": [1.88, 1.88, -0.7, 2.7, 5.0], "r²SCAN+rVV10": [2.28, 2.28, -4.9, -0.8, 2.0], "optB88-vdW": [1.73, 1.73, 0.9, 4.0, 6.1], "RPBE": [0.68, 0.68, 12.1, 13.1, 13.1], "log10_prefactor": 19.2}, {"step": "C2H4* → C2H4(g)", "times": "6", "rev-vdW-DF2": [1.16, 1.16, 5.3, 7.4, 8.8], "r²SCAN+rVV10": [1.43, 1.43, 2.4, 5.0, 6.7], "optB88-vdW": [1.08, 1.08, 6.2, 8.1, 9.4], "RPBE": [0.47, 0.47, 12.7, 13.1, 13.1], "log10_prefactor": 17.6}, {"step": "3/2 IrSi(s) → 1/2 Ir3Si(s) + Si*", "times": "2/3", "reaction_energy_eV": {"rev-vdW-DF2": 0.74, "r²SCAN+rVV10": 0.88, "optB88-vdW": 0.78, "RPBE": 0.75}}, {"step": "Ir* → Ir(s)", "times": "3", "reaction_energy_eV": {"rev-vdW-DF2": -1.2, "r²SCAN+rVV10": -1.33, "optB88-vdW": -1.1, "RPBE": -1.08}}, {"step": "3 Ir(s) + Si* → Ir3Si(s)", "times": "2/3", "reaction_energy_eV": {"rev-vdW-DF2": -0.91, "r²SCAN+rVV10": -1.09, "optB88-vdW": -0.86, "RPBE": -0.95}}]}, {"dose": "SiHCl3", "sum": "Ir(s) + SiHCl3(g) + 1/2 cyclo[CCHCHCHCH]* → IrSi(s) + 1/2 CpH(g) + 3 Cl*", "steps": [{"step": "SiHCl3(g) → SiHCl3*", "rev-vdW-DF2": [-0.47, 0.0, 4.8, 4.8, 4.8], "r²SCAN+rVV10": [-0.54, 0.0, 4.8, 4.8, 4.8], "optB88-vdW": [-0.55, 0.0, 4.8, 4.8, 4.8], "RPBE": [0.25, 0.25, -1.2, -0.5, 0.0]}, {"step": "SiHCl3* → SiCl3* + H*", "rev-vdW-DF2": [-1.4, 0.04, 11.7, 11.7, 11.8], "r²SCAN+rVV10": [-1.67, 0.02, 11.9, 11.9, 11.9], "optB88-vdW": [-1.21, 0.09, 11.2, 11.3, 11.4], "RPBE": [-1.03, 0.15, 10.5, 10.8, 11.0], "bonds_at_the_saddle": "Si–H 1.56 Å", "log10_prefactor": 12.1}, {"step": "cyclo[CCHCHCHCH]* + H* → (Cp)*", "times": "1/2", "values": "as above"}, {"step": "(Cp)* + H* → CpH*", "times": "1/2", "values": "as above"}, {"step": "CpH* → CpH(g)", "times": "1/2", "values": "as above"}, {"step": "SiCl3* → SiCl2* + Cl*", "rev-vdW-DF2": [-0.67, 0.02, 12.5, 12.5, 12.6], "r²SCAN+rVV10": [-0.78, 0.03, 12.4, 12.4, 12.5], "optB88-vdW": [-0.65, 0.02, 12.5, 12.5, 12.5], "RPBE": [-0.75, 0.05, 12.1, 12.2, 12.3], "bonds_at_the_saddle": "Cl–Si 2.49 Å", "log10_prefactor": 12.7}, {"step": "SiCl2* → SiCl* + Cl*", "rev-vdW-DF2": [-0.03, 0.36, 9.1, 9.8, 10.2], "r²SCAN+rVV10": [-0.03, 0.39, 8.7, 9.4, 10.0], "optB88-vdW": [0.01, 0.38, 8.9, 9.6, 10.1], "RPBE": [-0.24, 0.28, 9.9, 10.4, 10.8], "bonds_at_the_saddle": "Si–Cl 3.60 Å", "log10_prefactor": 12.9}, {"step": "SiCl* → Cl* + Si*", "rev-vdW-DF2": [-0.21, 0.41, 8.2, 9.0, 9.5], "r²SCAN+rVV10": [-0.24, 0.5, 7.3, 8.2, 8.8], "optB88-vdW": [-0.2, 0.36, 8.8, 9.5, 9.9], "RPBE": [-0.13, 0.58, 6.4, 7.5, 8.2], "bonds_at_the_saddle": "Si–Cl 2.14 Å", "log10_prefactor": 12.6}, {"step": "3 Ir(s) + Si* → Ir3Si(s)", "times": "1/3", "values": "as above"}, {"step": "1/2 Ir3Si(s) + Si* → 3/2 IrSi(s)", "times": "2/3", "reaction_energy_eV": {"rev-vdW-DF2": -0.74, "r²SCAN+rVV10": -0.88, "optB88-vdW": -0.78, "RPBE": -0.75}}]}, {"dose": "H2", "sum": "cyclo[CCHCHCHCH]* + 5/2 H2(g) + 3 Cl* → CpH(g) + 3 HCl(g)", "steps": [{"step": "H2(g) → H2*", "times": "5/2", "rev-vdW-DF2": [-0.06, 0.0, 5.8, 5.7, 5.7], "r²SCAN+rVV10": [-0.07, 0.0, 5.8, 5.7, 5.7], "optB88-vdW": [-0.07, 0.0, 5.8, 5.7, 5.7], "RPBE": [0.02, 0.02, 5.8, 5.7, 5.7]}, {"step": "H2* → 2 H*", "times": "5/2", "rev-vdW-DF2": [-0.66, 0.42, 6.4, 7.2, 7.7], "r²SCAN+rVV10": [-0.99, 0.4, 6.6, 7.3, 7.8], "optB88-vdW": [-0.51, 0.43, 6.4, 7.1, 7.7], "RPBE": [-0.48, 0.53, 5.3, 6.2, 6.9], "bonds_at_the_saddle": "H–H 0.79 Å", "log10_prefactor": 10.9}, {"step": "cyclo[CCHCHCHCH]* + H* → (Cp)*", "values": "as above"}, {"step": "(Cp)* + H* → CpH*", "values": "as above"}, {"step": "CpH* → CpH(g)", "values": "as above"}, {"step": "Cl* + H* → HCl*", "times": "3", "rev-vdW-DF2": [1.39, 1.47, -1.6, 1.0, 2.8], "r²SCAN+rVV10": [1.67, 1.75, -4.6, -1.4, 0.7], "optB88-vdW": [1.33, 1.43, -1.2, 1.3, 3.1], "RPBE": [1.32, 1.55, -2.4, 0.3, 2.2], "bonds_at_the_saddle": "Cl–H 1.55 Å", "log10_prefactor": 13.9}, {"step": "HCl* → HCl(g)", "times": "3", "rev-vdW-DF2": [0.34, 0.34, 10.9, 11.4, 11.7], "r²SCAN+rVV10": [0.39, 0.39, 10.3, 10.9, 11.4], "optB88-vdW": [0.36, 0.36, 10.6, 11.2, 11.6], "RPBE": [0.0, 0.0, 13.0, 13.1, 13.1], "log10_prefactor": 14.4}]}]}, "competing_reactions": {"fastest_steps_of_each_reactant_and_ligand": {"Ir(C2H4)2(Cp)*": [{"step": "Ir(C2H4)2(Cp)* → Ir(C2H4)(Cp)* + C2H4*", "values": "as above"}, {"step": "Ir(C2H4)2(Cp)* → Ir(C2H4)2* + (Cp)*", "note": "Its top is the highest of several saddles.", "rev-vdW-DF2": [-1.25, 0.85, 5.2, 6.8, 7.9], "r²SCAN+rVV10": [-1.41, 1.09, 2.6, 4.6, 6.0], "optB88-vdW": [-1.27, 0.62, 7.6, 8.8, 9.6], "RPBE": [-1.68, 0.49, 9.0, 9.9, 10.6], "bonds_at_the_saddle": "Ir–C 2.23 Å", "log10_prefactor": 14.2}, {"step": "Ir(C2H4)2(Cp)* → Ir(C2H4)2Cp(g)", "rev-vdW-DF2": [1.8, 1.8, 1.2, 4.5, 6.7], "r²SCAN+rVV10": [2.23, 2.23, -3.4, 0.6, 3.4], "optB88-vdW": [1.68, 1.68, 2.4, 5.5, 7.5], "RPBE": [-0.26, 0.0, 13.0, 13.1, 13.1], "log10_prefactor": 20.3}], "SiHCl3*": [{"step": "SiHCl3* → SiHCl3(g)", "rev-vdW-DF2": [0.47, 0.47, 11.3, 12.0, 12.5], "r²SCAN+rVV10": [0.54, 0.54, 10.6, 11.4, 12.0], "optB88-vdW": [0.55, 0.55, 10.5, 11.4, 12.0], "RPBE": [-0.25, 0.0, 13.0, 13.1, 13.1], "log10_prefactor": 16.2}, {"step": "SiHCl3* → SiCl3* + H*", "values": "as above"}, {"step": "SiHCl3* → SiHCl2* + Cl*", "note": "Its top isn't a converged saddle, but is held where a learned potential's was.", "rev-vdW-DF2": [-1.78, 0.12, 10.8, 11.0, 11.2], "r²SCAN+rVV10": [-2.07, 0.1, 11.0, 11.2, 11.3], "optB88-vdW": [-1.59, 0.15, 10.4, 10.7, 10.9], "RPBE": [-1.5, 0.17, 10.3, 10.6, 10.8], "log10_prefactor": 12.1}], "H2*": [{"step": "H2* → H2(g)", "rev-vdW-DF2": [0.06, 0.06, 11.8, 11.7, 11.6], "r²SCAN+rVV10": [0.07, 0.07, 11.6, 11.6, 11.5], "optB88-vdW": [0.07, 0.07, 11.7, 11.6, 11.6], "RPBE": [-0.02, 0.0, 12.6, 12.4, 12.2], "log10_prefactor": 12.2}, {"step": "H2* → 2 H*", "values": "as above"}], "C2H4*": [{"step": "C2H4* → CH2CH* + H*", "rev-vdW-DF2": [0.15, 0.71, 6.5, 7.6, 8.4], "r²SCAN+rVV10": [-0.01, 0.79, 5.7, 7.0, 7.8], "optB88-vdW": [0.28, 0.77, 5.8, 7.1, 8.0], "RPBE": [0.21, 0.77, 5.8, 7.1, 7.9], "bonds_at_the_saddle": "C–H 1.67 Å", "log10_prefactor": 13.9}, {"step": "C2H4* → C2H4(g)", "values": "as above"}, {"step": "C2H4* → 2 CH2*", "rev-vdW-DF2": [0.24, 1.5, -2.7, 0.0, 2.0], "r²SCAN+rVV10": [0.03, 1.63, -4.1, -1.1, 1.0], "optB88-vdW": [0.39, 1.52, -2.9, -0.1, 1.8], "RPBE": [0.37, 1.54, -3.1, -0.3, 1.7], "bonds_at_the_saddle": "C–C 2.01 Å", "log10_prefactor": 13.2}], "(Cp)*": [{"step": "(Cp)* → cyclo[CCHCHCHCH]* + H*", "rev-vdW-DF2": [0.3, 0.99, 4.2, 5.8, 7.0], "r²SCAN+rVV10": [0.12, 1.14, 2.6, 4.5, 5.9], "optB88-vdW": [0.42, 1.01, 3.9, 5.6, 6.8], "RPBE": [0.39, 1.11, 2.9, 4.7, 6.1], "bonds_at_the_saddle": "C–H 1.54 Å", "log10_prefactor": 14.5}]}, "the_precursor_alone": {"about": "One dose and purge of the precursor on the clean face at 400 °C, in rev-vdW-DF2's simulation.", "gases_given_off_less_taken_up_per_nm2": {"C2H4(g)": 11, "Ir(C2H4)2Cp(g)": -5.4, "CpH(g)": 2.8, "C2H2(g)": 0.35, "H2(g)": 0.036}, "left_on_each_nm2": {"cyclo[CCHCHCHCH]*": 2.0, "CHCHCCH*": 0.26, "Ir(cyclo[CCHCHCHCH])*": 0.18, "CHCHCHCCH*": 0.083, "CHCHCH*": 0.081}, "one_of_its_routes": "1/2 IrSi(s) + Ir(C2H4)2Cp(g) → 1/2 Ir3Si(s) + 1/2 CpH(g) + 1/2 cyclo[CCHCHCHCH]* + 2 C2H4(g)", "steps": [{"step": "Ir(C2H4)2Cp(g) → Ir(C2H4)2(Cp)*", "values": "as above"}, {"step": "Ir(C2H4)2(Cp)* → Ir(C2H4)(Cp)* + C2H4*", "values": "as above"}, {"step": "Ir(C2H4)(Cp)* → Ir(Cp)* + C2H4*", "values": "as above"}, {"step": "Ir(Cp)* → Ir(cyclo[CCHCHCHCH])* + H*", "values": "as above"}, {"step": "Ir(cyclo[CCHCHCHCH])* → Ir* + cyclo[CCHCHCHCH]*", "values": "as above"}, {"step": "cyclo[CCHCHCHCH]* + H* → (Cp)*", "times": "1/2", "values": "as above"}, {"step": "(Cp)* + H* → CpH*", "times": "1/2", "values": "as above"}, {"step": "CpH* → CpH(g)", "times": "1/2", "values": "as above"}, {"step": "C2H4* → C2H4(g)", "times": "2", "values": "as above"}, {"step": "Ir* → Ir(s)", "values": "as above"}, {"step": "3/2 IrSi(s) → 1/2 Ir3Si(s) + Si*", "times": "1/3", "values": "as above"}, {"step": "3 Ir(s) + Si* → Ir3Si(s)", "times": "1/3", "values": "as above"}]}, "by_thermodynamics": {"about": "Each reactant's most favourable overall reaction by itself or with the film, whatever its rate, among the calculated solids and this network's gases, by rev-vdW-DF2's free energy at 300 °C.", "Ir(C2H4)2Cp": {"reaction": "1/2 IrSi(s) + Ir(C2H4)2Cp(g) → 1/2 Ir3Si(s) + 23/4 C(s) + 13/4 CH4(g)", "electronic energy, and free energy at 200, 300 and 400 °C with each gas at 1 bar, in eV": {"rev-vdW-DF2": [-5.18, -6.49, -6.73, -6.96], "r²SCAN+rVV10": [-5.34, -6.64, -6.89, -7.12], "optB88-vdW": [-5.24, -6.54, -6.79, -7.02], "RPBE": [-4.39, -5.69, -5.94, -6.17]}, "agreement": "The functionals agree on the sign at 300 °C, where they differ by up to 0.95 eV, or 14% of its mean size."}, "SiHCl3": {"reaction": "IrSi(s) + SiHCl3(g) → 1/4 Ir4Si5(s) + 3/4 SiCl4(g) + 1/2 H2(g)", "electronic energy, and free energy at 200, 300 and 400 °C with each gas at 1 bar, in eV": {"rev-vdW-DF2": [-0.13, -0.17, -0.18, -0.18], "r²SCAN+rVV10": [-0.14, -0.19, -0.2, -0.2], "optB88-vdW": [-0.1, -0.14, -0.15, -0.16], "RPBE": [-0.05, -0.1, -0.1, -0.11]}, "agreement": "The functionals agree on the sign at 300 °C, where they differ by up to 0.10 eV, or 63% of its mean size."}, "H2": "none"}, "decomposition_in_the_gas": {"method": "Single points in Gaussian bases in our DFT code, on PBE0-D3(BJ) structures, for the single steps that a search with the learned potential OrbMol-v2 found likeliest. Saddles have transition-state theory's rates, and bonds that break without one a ceiling, from rejoining at every collision. The rates are for 10 Pa of the vapour in 100 Pa of N2, and are forward ones alone, so less is lost where the products rejoin. Surfaces, chains and routes of several steps aren't counted, and can be far faster. Against 5 measured rates of silanes' and aluminium alkyls' eliminations at high pressure, the rates were off by a mean factor of 18.1 in ωB97M-V, 19.8 in PBE0-D3(BJ) and 86.0 in r²SCAN-D4. As free-energy barriers, in ωB97M-V, 8 differences between them of over 0.2 eV (0.68 on average) were 29% off, and 100% had the right sign. So ωB97M-V missed our pass mark (tenfold, with differences under 50% off and 85% right in sign). No transition metal's rate was checked, nor the slowing at low pressure. These rates aren't in the simulation.", "Ir(C2H4)2Cp": {"fastest_at_400_°C": "Ir(C2H4)2Cp → Ir(C2H4)Cp + C2H4", "log10 of a ceiling on the calculated channels' forward rate per second at 200, 300 and 400 °C": {"ωB97M-V": [-3.6, 0.2, 2.9], "PBE0-D3(BJ)": [-4.6, -0.6, 2.2], "r²SCAN-D4": [-4.5, -0.5, 2.4], "ωB97M(2)": [-5.3, -1.1, 1.8], "CCSD(T)": [-4.0, -0.1, 2.7]}}, "SiHCl3": {"fastest_at_400_°C": "SiHCl3 → SiCl2 + HCl", "log10 of the calculated channels' forward rate per second at 200, 300 and 400 °C": {"ωB97M-V": [-18.0, -12.5, -8.6], "PBE0-D3(BJ)": [-16.2, -11.0, -7.4], "r²SCAN-D4": [-15.6, -10.5, -7.0], "ωB97M(2)": [-18.8, -13.1, -9.2], "CCSD(T)": [-18.4, -12.8, -8.9]}}, "H2": {"fastest_at_400_°C": "H2 → 2 H", "log10 of a ceiling on the calculated channels' forward rate per second at 200, 300 and 400 °C": {"ωB97M-V": [-39.8, -31.6, -25.8], "PBE0-D3(BJ)": [-38.0, -30.1, -24.5], "r²SCAN-D4": [-39.4, -31.3, -25.6], "ωB97M(2)": [-39.8, -31.6, -25.8], "CCSD(T)": [-40.2, -31.9, -26.1]}}}}, "simulated_growth": {"about": "Simulated every 25 °C. Growth is the metal's atoms a nm² in the last cycle, and counts from 0.15. It's unlimited, as in chemical vapour deposition, if it's over 30 or if a dose of the precursor by itself still deposits over a quarter as much after 200 to 1,900 s of it, on the shared steps, which lack any traps or routes that this cycle's add. That deposit may then still be changing, by tenfold or more. What one reactant deposits otherwise is named at about that share, and etching is a net loss of the metal. Such rates assume an endless supply of gas. Self-limited growth needn't be saturated, since the cycle may clear the residues that stop a reactant by itself. A window is where growth is self-limited, the metal's share of the deposit is within 9 at.% of the film's, the precursor doesn't go on depositing with its residues, and no foreign solid is named. One is named only if it's favoured at the end of every dose (in unlimited growth, of the precursor's), among the elements and the incomplete set of compounds, nearly all binary, that were calculated. The face also has to hold over one atom a nm² of each of its foreign elements, even if only in whole ligands, so a solid may be favoured within a window too. Of several, the one that gains most for each of its atoms is named, though another may be more stable. Wherever growth passed those tests as self-limited, up to five cycles were also run with the precursor's dose 100 times as long, and likewise with that of any co-reactant with Al or Zn. The precursor's part of a deposit is its metal, and that co-reactant's is all the rest. Unless that part was then under 4.5 atoms a nm², or under 7.5 times the usual growth, whole runs followed with the dose 10 and 100 times as long, and one that swings gives its mean. A rise from one length to the next is steep if each usual dose's length adds over 0.15 atoms a nm², and over a quarter of the usual growth. Growth doesn't count as self-limited where that part passes 45 atoms a nm² (80 for the precursor on a metal, with a co-reactant of Si or B, or with one of Al or Zn where the precursor alone deposits under 0.15) with or after a steep rise, even if it then levels off. Where the hundredfold dose gave under 45, but over 13.5 and over 22.5 times the usual growth, a dose 1,000 times as long was run too, which counts only if its own rise is steep. All those runs start from the clean face, which a longer dose can poison sooner, so a rise can be missed. The amounts are given up to 400 °C, and not for the further runs. All four functionals put every checked deposition from a halide, a carbonyl or RuO4 too far uphill, by about half of its enthalpy's mean size, so a lack of growth, or etching, may be false even where they agree.", "doubt": "At 400 °C in r²SCAN+rVV10 the deposit's ratio of Si to Ir is over an eighth off 1, so some or all of it is another silicide or the metal, though it counts as IrSi. Any metal from the precursor by itself grows at this compound face's rates, though it would soon cover the face, so such growth may be false. The precursor's carbon has no sink in the model's main runs, so any that stays shuts the face, and limits the growth by assumption. A lack of deposition by the precursor alone, or a window's upper end, is therefore no sign that it's stable. In the other limit, if its carbon can also become graphite with no barrier, which may be too easy, the precursor alone first goes on depositing at 400 °C in rev-vdW-DF2. Only bare C atoms and chains become graphite, so any other fragments can jam the face, and delay that by over 100 K.", "rev-vdW-DF2": {"°C": [100, 150, 200, 250, 300, 350, 400], "Ir in a cycle": [0, 0, 0, 0.045, 1.9, 4.6, 4.7], "Si in a cycle": [0, 0, 0.0076, 0.067, 1.7, 1.8, 2.1], "Ir from the precursor alone, with no sink for its carbon": [0, 0, 0, 0.014, 0, 0.0071, 0.041], "Ir from the precursor alone, if its residues can form solids, and its carbon graphite, with no barrier": [0, 0, 0, 0.014, 0, 0.029, 0.44], "C left in broken ligands by its first dose": [0.061, 0.09, 0.14, 1.1, 5.0, 13, 13], "at_250_°C_where_the_cycles_give_no_growth": {"left_on_each_nm2": {"SiCl2*": 3.7, "Ir(Cp)*": 2.4, "SiCl*": 0.59, "H*": 0.24}, "most_limiting_step": "Ir(cyclo[CCHCHCHCH])* → Ir* + cyclo[CCHCHCHCH]*, in the dose and purge of SiHCl3. Its barrier on the bare face is 1.57 eV. Made ten times faster both ways, it raises the growth a few cycles later from 0.045 to 0.31, the most of 24 tried that pile up no residue. Over the last 20 of 200 more cycles the mean growth is 0.3 with that haste, and 0.045 without. It makes a bare adatom, which real growth may not need."}}, "r²SCAN+rVV10": {"°C": [100, 150, 200, 250, 300, 350, 400], "Ir in a cycle": [0, 0, 0, 0, 0, 0.091, 1.5], "Si in a cycle": [0, 0, 0, 0.01, 0, 0.15, 2.1], "Ir from the precursor alone, with no sink for its carbon": [0, 0, 0, 0, 0, 0.0094, 0.008], "Ir from the precursor alone, if its residues can form solids, and its carbon graphite, with no barrier": [0, 0, 0, 0, 0, 0.016, 0.039], "still_changing_in_the_last_cycle": "275 °C", "C left in broken ligands by its first dose": [2.5, 1.9, 0.53, 0.16, 0.3, 0.77, 4.2], "at_350_°C_where_the_cycles_give_no_growth": {"left_on_each_nm2": {"SiCl2*": 3.2, "Ir(Cp)*": 2.3, "SiCl*": 0.97, "Si*": 0.46}, "most_limiting_step": "Ir(cyclo[CCHCHCHCH])* → Ir* + cyclo[CCHCHCHCH]*, in the dose and purge of SiHCl3. Its barrier on the bare face is 1.79 eV. Made ten times faster both ways, it raises the growth a few cycles later from 0.091 to 0.63, the most of 23 tried that pile up no residue. Over the last 20 of 200 more cycles the mean growth is 0.5 with that haste, and 0.09 without. It makes a bare adatom, which real growth may not need."}}, "optB88-vdW": {"°C": [100, 150, 200, 250, 300, 350, 400], "Ir in a cycle": [0, 0, 0, 0.51, 3.0, 5.3, 5.8], "Si in a cycle": [0, 0, 0.011, 0.25, 0.9, 1.6, 2.0], "Ir from the precursor alone, with no sink for its carbon": [0, 0, 0, 0.018, 0, 0.0062, 0.1], "Ir from the precursor alone, if its residues can form solids, and its carbon graphite, with no barrier": [0, 0, 0, 0.018, 0, 0.013, 0.56], "C left in broken ligands by its first dose": [0.093, 0.16, 0.58, 2.1, 8.0, 14, 15], "at_225_°C_where_the_cycles_give_no_growth": {"left_on_each_nm2": {"SiCl2*": 3.9, "Ir(Cp)*": 2.5, "Cl*": 0.32, "H*": 0.17}, "most_limiting_step": "Ir(cyclo[CCHCHCHCH])* → Ir* + cyclo[CCHCHCHCH]*, in the dose and purge of SiHCl3. Its barrier on the bare face is 1.45 eV. Made ten times faster both ways, it raises the growth a few cycles later from 0.047 to 0.17, the most of 18 tried that pile up no residue. Over the last 20 of 200 more cycles the mean growth is 0.18 with that haste, and 0.047 without. It makes a bare adatom, which real growth may not need."}}, "RPBE": {"°C": [100, 150, 200, 250, 300, 350, 400], "Ir in a cycle": [0, 0, 0, 0, 0, 0, 0], "Si in a cycle": [0, 0, 0, 0, 0.009, 0.0088, 0.0052], "Ir from the precursor alone, with no sink for its carbon": [0, 0, 0, 0, 0, 0, 0], "Ir from the precursor alone, if its residues can form solids, and its carbon graphite, with no barrier": [0, 0, 0, 0, 0, 0, 0], "still_changing_in_the_last_cycle": "350 to 400 °C", "C left in broken ligands by its first dose": [0, 0, 0, 0, 0, 0, 0], "at_400_°C_where_the_cycles_give_no_growth": {"left_on_each_nm2": {"Si*": 2.6}, "most_limiting_step": "Ir(C2H4)2(Cp)* → Ir(C2H4)(Cp)* + C2H4*, in the dose and purge of Ir(C2H4)2Cp. Its barrier on the bare face is 0.45 eV. Made ten times faster both ways, it raises the growth a few cycles later from 2.7e-05 to 8.8e-05, the most of 24 tried that pile up no residue. Over the last 20 of 200 more cycles the mean growth is 8.8e-05 with that haste, and 2.7e-05 without."}}, "rev-vdW-DF2, if every adsorbate crowds every other": {"50 to 225 °C": "no growth of IrSi", "250 °C": "no growth of IrSi, with solid C favoured", "275 to 375 °C": "self-limited growth, off the film's composition, with solid C favoured", "400 to 500 °C": "self-limited growth, off the film's composition", "525 to 550 °C": "growth, off the film's composition; the deposit rises steeply with a longer dose of Ir(C2H4)2Cp, to several layers", "575 to 650 °C": "unlimited growth, off the film's composition, with solid C favoured"}, "rev-vdW-DF2, if a metal atom can join or leave the film with one halogen, as at a kink": {"50 to 225 °C": "no growth of IrSi", "250 °C": "no growth of IrSi, with solid SiC favoured", "275 °C": "self-limited growth, with solid SiC favoured", "300 °C": "self-limited growth, with solid C favoured", "325 to 375 °C": "self-limited growth, off the film's composition, with solid C favoured", "400 to 500 °C": "self-limited growth, off the film's composition", "525 to 550 °C": "growth, off the film's composition; the deposit rises steeply with a longer dose of Ir(C2H4)2Cp, to several layers", "575 to 650 °C": "unlimited growth, off the film's composition, with solid C favoured"}}, "one_simulated_cycle": {"about": "Cycle 40 of rev-vdW-DF2's simulation at 350 °C, on each nm². Only the largest amounts are given.", "doses": [{"dose": "Ir(C2H4)2Cp", "gases_given_off_less_taken_up": {"C2H4(g)": 9.0, "Ir(C2H4)2Cp(g)": -4.6, "CpH(g)": 2.3, "C2H2(g)": 0.16, "H2(g)": 0.057}, "left_after_its_purge": {"cyclo[CCHCHCHCH]*": 1.8, "CHCHCCH*": 0.36, "Ir(cyclo[CCHCHCHCH])*": 0.32, "CHCHCH*": 0.12, "Cl*": 0.097, "CHCHCHCCH*": 0.063}, "change_in_solids": {"Ir(s)": 2.2, "Ir3Si(s)": 1.0, "IrSi(s)": -0.97, "Ir2Si(s)": -0.052}}, {"dose": "SiHCl3", "gases_given_off_less_taken_up": {"SiHCl3(g)": -2.0, "HCl(g)": 0.61, "CpH(g)": 0.58, "SiCl2(g)": 0.17, "C2H4(g)": 0.092, "H2(g)": 0.043}, "left_after_its_purge": {"Cl*": 5.1, "cyclo[CCHCHCHCH]*": 1.5, "CHCHCCH*": 0.32, "Ir(cyclo[CCHCHCHCH])*": 0.12, "CHCHCH*": 0.086, "CHCHCHCCH*": 0.051}, "change_in_solids": {"Ir(s)": -2.2, "IrSi(s)": 1.5, "Ir3Si(s)": 0.24, "Ir2Si(s)": 0.092}}, {"dose": "H2", "gases_given_off_less_taken_up": {"HCl(g)": 5.0, "H2(g)": -4.9, "CpH(g)": 1.3, "CH3CHCH2(g)": 0.35, "C2H4(g)": 0.34, "CH4(g)": 0.0094}, "left_after_its_purge": {"CHCHCCH*": 0.32, "Cl*": 0.097, "cyclo[CCHCHCHCH]*": 0.059}, "change_in_solids": {"Ir3Si(s)": 0.058, "IrSi(s)": -0.057}}]}, "simulated_window_up_to_400_°C": {"rev-vdW-DF2": "none", "r²SCAN+rVV10": "400 °C", "optB88-vdW": "none", "RPBE": "none", "agreement": "The functionals disagree on whether there is one.", "rev-vdW-DF2, if every adsorbate crowds every other": "none", "rev-vdW-DF2, if a metal atom can join or leave the film with one halogen, as at a kink": "none", "what the precursor's own deposition leaves of each window if its carbon can also become graphite with no barrier": {"r²SCAN+rVV10": "400 °C"}, "self-limited growth, without the window's other conditions": {"rev-vdW-DF2": "275 to 400 °C", "r²SCAN+rVV10": "375 to 400 °C", "optB88-vdW": "250 to 400 °C", "RPBE": "none"}}}